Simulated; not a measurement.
{"formula": "CaWB3", "space_group": "P2_1/m", "property": "surface energy and work function", "of": {"face": "(1 0 0)", "terminations": ["half a plane of B, with Ca at 0.46 Å beneath it as cut", "half a plane of B, with B at 0.89 Å beneath it as cut"]}, "method": {"name": "r²SCAN on a slab", "program": "dft", "known_error": "In our r²SCAN tests, work functions were 0.2 eV too low on average and up to 0.7 (37 faces of 16 crystals), and five elements' mean surface energies within 21% of measurement; compounds' are untested."}, "notes": ["The surface stress is rough: in our test on one face of a metal, it went from 0.8 to 1.9 N/m with the mesh and the thickness.", "The cut leaves half of one plane on each side, and a face that ends in a whole plane can have very different values.", "The slab's two sides differ, so its energy and stress are their means, and any pair of numbers is in the order of the terminations.", "The slab is bare and stoichiometric. A learned potential (PET-OMat) chose its cut and starting positions, from which r²SCAN relaxed it, with its middle held. A reconstruction may have been missed, and no other thickness was tried.", "The values leave out spin–orbit coupling."], "structure": {"cell": {"a": 5.491, "b": 3.09, "c": 6.927, "beta": 103.09}, "sites": [["Ca", "2e", 0.1682, 0.25, 0.2053], ["W", "2e", 0.3158, 0.25, 0.716], ["B", "2e", 0.5691, 0.25, 0.0331], ["B", "2e", 0.5887, 0.25, 0.5097], ["B", "2e", 0.9171, 0.25, 0.5099]], "relaxed_in": "r²SCAN", "starting_structure": "a guess, made by putting other elements into another crystal's structure, and relaxing or resizing it with learned potentials", "slab": {"atoms": 60, "thickness_A": 16.0, "surface_cell": {"a": 6.18, "b": 6.93, "gamma": 90.0}}}, "values": {"mean_surface_energy_J_per_m2": 1.9, "work_function_eV": [2.96, 3.4], "mean_tensile_surface_stress_averaged_over_directions_N_per_m": 2.1, "outer_atoms_move_out_from_slab_middle_A": [{"B": -0.16}, {"B": -0.34}]}, "ground_state": {"method": "r²SCAN", "program": "dft", "energy_above_hull_meV_per_atom": 0, "magnetic_order": "none"}, "notes_on_the_results": {"notes": ["The cut breaks 18.7 Ca–W (3.23 Å), 11.7 Ca–B (2.63 to 2.77 Å), 11.7 W–B (2.33 to 2.36 Å), 9.3 Ca–Ca (3.39 Å) and 7.0 B–B (1.80 to 1.81 Å) bonds per nm², besides 9.3 Ca–B (3.24 Å) contacts, for the two new faces together.", "Another cut of this face gives 2.08 J/m², as the mean of its two sides."]}, "run_times": {"this_property": ["The learned potential PET-OMat, first guess at the structure, which DFT may not use (10 atoms): 11 s on 4 vCPUs (AMD EPYC).", "The learned potential PET-OMat, screening and relaxations of candidate slabs, 3 runs (at most 112 atoms): from 43 s (1 face) to 5.0 min (15 faces) on 16 vCPUs, summing to 6.4 min.", "r²SCAN relaxation in a fixed cell, 4 runs (cell with vacuum, 6 steps): from 35 s (20 atoms, 84 k-points) to 1.9 min (60 atoms, 36 k-points) on 16 vCPUs (Intel Xeon), summing to 5.2 min.", "r²SCAN single point, 8 runs: from 9 s (10 atoms, 1,800 k-points) to 2.3 min (60 atoms, 72 k-points, cell with vacuum) on 16 vCPUs, summing to 6.5 min.", "Together these used 4.9 vCPU-hours.", "These runs were for 4 cuts of its faces together."]}}